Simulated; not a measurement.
{"formula": "C26H36CoN2O14", "space_group": "P-1", "property": "refractive index and optical absorption", "method": {"name": "r²SCAN+rVV10 by independent particles, moved to HSE06's gap, without excitons, local fields, phonons or spin–orbit coupling", "program": "dft", "known_error": "We have no test on magnets, and in our tests on 54 other crystals with direct gaps over 1.2 eV, it missed the refractive index measured below the gap by 3% on average."}, "notes": ["The onsets share the error of HSE06's gap. In our tests on 44 magnetic insulators of 3d metals, HSE06 missed the measured gap, mostly an edge of absorption, by 0.7 eV on average, and was usually too wide.", "Coordinates of k are in the reciprocal axes of the conventional cell.", "The remaining notes are on the crystal's structure and ground state.", "Without a U, the gap in r²SCAN+rVV10 of a compound with moments on an open d shell can be several times too narrow.", "r²SCAN+rVV10 can choose the wrong magnetic order, or give one to a crystal that really has none."], "caution": "Some of these results are doubtful; see the notes after them.", "values": {"refractive_index_at_long_wavelengths": 1.64, "electronic_permittivity": 2.7, "refractive_index_at_589_nm": 1.66, "refractive_index_at_589_nm_by_polarisation": {"at 10° from a": 1.47, "at 43° from c": 1.72, "at 47° from c": 1.78}, "birefringence_at_long_wavelengths": 0.287, "birefringence_at_589_nm": 0.309, "abbe_number": 45, "onset_of_direct_absorption_at_1_per_μm_eV": 5.84, "onset_above_band_gap_eV": 1.33, "onset_of_direct_absorption_at_10_per_μm_eV": 6.27, "direct_absorption_at_589_nm_per_μm": 0, "efficiency_of_an_ideal_solar_cell_0.5_μm_thick_by_direct_absorption_percent": 0.0}, "structure": {"cell": {"a": 7.103, "b": 7.408, "c": 13.511, "alpha": 85.43, "beta": 83.51, "gamma": 73.76}, "sites": [["N", "2i", 0.333, 0.7575, 0.7561], ["H", "2i", 0.0106, 0.3335, 0.0756], ["H", "2i", 0.084, 0.6338, 0.0276], ["H", "2i", 0.1101, 0.1537, 0.832], ["H", "2i", 0.1355, 0.5513, 0.4085], ["H", "2i", 0.1308, 0.0429, 0.6413], ["H", "2i", 0.1875, 0.147, 0.1903], ["H", "2i", 0.1864, 0.2971, 0.541], ["H", "2i", 0.1936, 0.8176, 0.1441], ["H", "2i", 0.2537, 0.9478, 0.8313], ["H", "2i", 0.2339, 0.8933, 0.3216], ["H", "2i", 0.3578, 0.8439, 0.057], ["H", "2i", 0.3373, 0.6058, 0.5281], ["H", "2i", 0.3279, 0.1758, 0.9585], ["H", "2i", 0.3866, 0.0169, 0.6098], ["H", "2i", 0.3298, 0.3084, 0.0426], ["H", "2i", 0.3947, 0.5939, 0.8853], ["H", "2i", 0.4427, 0.2951, 0.6208], ["H", "2i", 0.4679, 0.2894, 0.8045], ["Co", "1a", 0, 0, 0], ["C", "2i", 0.1199, 0.5222, 0.212], ["C", "2i", 0.155, 0.3685, 0.2909], ["C", "2i", 0.1574, 0.4068, 0.3899], ["C", "2i", 0.1854, 0.1817, 0.2668], ["C", "2i", 0.1876, 0.2637, 0.4644], ["C", "2i", 0.2146, 0.0379, 0.3397], ["C", "2i", 0.2156, 0.0786, 0.4389], ["C", "2i", 0.2668, 0.9519, 0.6055], ["C", "2i", 0.3177, 0.7605, 0.6581], ["C", "2i", 0.3527, 0.5969, 0.6071], ["C", "2i", 0.3859, 0.5906, 0.806], ["C", "2i", 0.4092, 0.4248, 0.6594], ["C", "2i", 0.4261, 0.4205, 0.7608], ["O", "2i", 0.0525, 0.724, 0.9694], ["O", "2i", 0.076, 0.6911, 0.2361], ["O", "2i", 0.1365, 0.4762, 0.1217], ["O", "2i", 0.1926, 0.0569, 0.8749], ["O", "2i", 0.2276, 0.9054, 0.0912], ["O", "2i", 0.2468, 0.9273, 0.5044], ["O", "2i", 0.4089, 0.2413, 0.9865]], "relaxed_in": "r²SCAN+rVV10", "starting_structure": "a measured one from the Crystallography Open Database"}, "ground_state": {"method": "r²SCAN+rVV10", "program": "dft", "energy_above_hull_meV_per_atom": 146, "magnetic_order": "ferromagnetic", "kind_of_order_is_decided_in_this_method": false}, "notes_on_the_results": {"notes": ["Every transition is moved up by 2.55 eV, which makes the least direct gap 4.52 eV, as in HSE06. That is also its band gap, to within 0.02 eV.", "The transition across r²SCAN+rVV10's least direct gap, at the zone-boundary point k = (0.5, 0, 0.5), is forbidden or nearly so: its Kane energy 2|p|²/m is under 0.01 eV. The first transition at that point whose mean Kane energy is 1 eV or more lies 1.97 eV higher.", "Direct absorption that is under 1 per μm, but can still matter in a thick piece, begins at the least direct gap of 4.52 eV.", "Some polarisation reaches 1 per μm at 5.81 eV, and at 6.59 eV all of them do, a spread of 0.78 eV. The first polarisation lies at 46° from c and the last at 19° from a, 89° apart. In between, the strongest absorption falls back to 0.48 per μm, at 6.20 eV.", "Up to 12 eV, the mean ε₂, smoothed by 0.1 eV, has 6 peaks, of which the lowest in energy and the most prominent are 2.6 at 6.5 eV, 3.1 at 7.3 eV, 3.8 at 8.1 eV and 1.3 at 8.9 eV.", "The shift exceeds the gap that it corrects, so the strength of the absorption near the edge is uncertain. Where that absorption is strong, the index is uncertain too, even at long wavelengths. In a magnet one shift for all transitions is crude, and those within an ion's own shell, which colour many such crystals, are missing.", "The remaining notes are on the crystal's structure and ground state.", "Its volume ends 7% smaller than in the measured structure from which it began. The calculation leaves out thermal and zero-point expansion.", "The magnetic order is undecided, since the lowest states are too close to rank with confidence. The spins lie 7.1 Å or more apart and hardly couple, so they would be paramagnetic at all but the lowest temperatures."]}, "run_times": {"this_property": ["HSE06 single point with band energies (79 atoms, 12 k-points, bands at 6 k-points, spin-polarised): 2.5 min on 32 vCPUs (Intel Xeon).", "r²SCAN+rVV10 single point with independent-particle optics (79 atoms, 80 k-points, 40-point k-mesh for the optics, 307 bands, k·p interpolation between the k-points, spin-polarised): 9.1 min on 16 vCPUs (Intel Xeon).", "r²SCAN+rVV10 single point with independent-particle optics (79 atoms, 80 k-points, 1 k-point for the optics, 104 empty bands, spin-polarised): 6.2 min on 16 vCPUs (Intel Xeon).", "Together these used 5.4 vCPU-hours."]}}